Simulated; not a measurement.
{"formula": "Zr3Ru2In", "space_group": "P4/mmm", "property": "orbital make-up of the electronic states", "method": {"name": "r²SCAN, with Löwdin's projections of the states", "program": "our DFT code", "known_error": "In our tests on 61 crystals, our DFT code and VASP agreed within 0.05 eV on a centre and 1 point on a share nine times in ten, but another choice of orbitals often changes a share by 10 to 60% of itself, and typically moves a centre by 0.1 eV, or by 0.3 for an early metal's d and 0.7 for a metal's p."}, "notes": ["Our DFT code projects the states on free atoms' orbitals, made orthogonal by Löwdin's method, and our own script averages over energy, so counts and shares are approximate.", "A shell's centre is the mean energy of the middle 80% of its filled states, over all its element's atoms, and its marks are the means around their 10% and 90% points. Its count includes its share of the bonds, so a formally empty shell has one too.", "Energies are from the Fermi level, and states are counted down to −12 eV, or −17 for Zr 4d, In 5s and In 5p. A shell may have gaps between its marks, so its centre is a mean and needn't be a level. Weight in a distant band can pull a mark far out, and the centre too.", "Densities of states are of both spins, and are converged to about 5%, except beside narrow peaks and in dips. Those at the Fermi level are averaged over about 0.1 eV, so beside a steep edge they take in its tail.", "The rest of the states lies in shells that aren't named, such as most elements' outer s, or in no orbital, as between the atoms. Most metals' empty p shells aren't projected on, so their neighbours' counts and shares take in part of that weight.", "These states are calculated without spin–orbit coupling, which would split In 5p."], "structure": {"cell": {"a": 3.218, "c": 11.005}, "sites": [["Zr", "1a", 0, 0, 0], ["Zr", "2g", 0, 0, 0.2993], ["Ru", "2h", 0.5, 0.5, 0.149], ["In", "1d", 0.5, 0.5, 0.5]], "relaxed_in": "r²SCAN", "starting_structure": "a calculated one from the Alexandria database"}, "values": {"filled_shells": {"Zr 4d": {"electrons_per_atom": 3.0, "centre_eV": -2.45, "lower_mark_eV": -4.4, "upper_mark_eV": -0.4}, "Ru 4d": {"electrons_per_atom": 7.3, "centre_eV": -2.73, "lower_mark_eV": -4.1, "upper_mark_eV": -1.4}, "In 5s": {"electrons_per_atom": 1.1, "centre_eV": -6.13, "lower_mark_eV": -8.3, "upper_mark_eV": -2.9}, "In 5p": {"electrons_per_atom": 2.3, "centre_eV": -2.75, "lower_mark_eV": -6.4, "upper_mark_eV": -0.8}}, "states_at_the_fermi_level_per_eV_per_atom": 0.42, "mean_states_per_eV_per_atom_in_ranges_from_the_fermi_level": {"−1.5 to 0 eV": 0.61, "−0.3 to 0 eV": 0.55, "0 to 0.3 eV": 0.41, "0 to 1.5 eV": 0.84}, "shares_at_the_fermi_level_percent": {"Zr 4d": 62, "Ru 4d": 19, "In 5p": 8, "In 5s": 1, "the rest": 10}, "states_at_the_fermi_level_per_eV_per_atom_of_its_element": {"Zr 4d": 0.52, "Ru 4d": 0.24, "In 5s": 0.017, "In 5p": 0.21}}, "ground_state": {"method": "r²SCAN", "program": "our DFT code", "energy_above_hull_meV_per_atom": 56, "magnetic_order": "none"}, "notes_on_the_results": {"notes": ["Within 1.5 eV of the Fermi level the density of states, per eV and atom and averaged over about 0.1 eV, is highest (1.31) at the upper end of that range. Within 1.5 eV of the Fermi level it is lowest (0.39) at +0.10 eV."]}, "run_times": {"this_property": ["Our DFT code, r²SCAN single point with density of states (6 atoms, 484 k-points, 2,400-point k-mesh for the density of states): 46 s on 4 vCPUs (Intel Xeon)."]}}